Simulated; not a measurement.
{"formula": "NaSrBi", "space_group": "P-62m", "property": "electric field gradients and quadrupole couplings", "method": {"name": "r²SCAN+rVV10", "program": "dft", "known_error": "In our tests on 74 crystals, 83 quadrupole couplings of various elements lay typically 10% from the measured ones, and within 25% four times in five, though small ones can be far off."}, "notes": ["The gradients are for atoms at rest. Vzz is the tensor's principal value of largest size. A coupling is the size of eQVzz/h, for the isotope's tabulated quadrupole moment Q (Stone, IAEA, INDC(NDS)-0833, 2021, and for Bi arXiv:2503.19488). A site's number counts its element's sites in the structure's order. The gradients are calculated with harder PAW data than usual, which can change the gradients at elements other than Bi by about a tenth.", "Spin–orbit coupling is left out, which can move the gradients at and beside Bi. In our tests it moved some heavy elements' by next to nothing, and Bi's in Bi₂Se₃ by over half.", "The remaining notes are on the crystal's structure and ground state.", "The ground state's two gaps alone don't show whether spin–orbit coupling has inverted the bands.", "Without spin–orbit coupling, the gap in r²SCAN+rVV10 of a compound of Pb, Bi or Po can be far wider than the real one, as it is in PbTe and Bi₂Te₃.", "With spin–orbit coupling a gap in r²SCAN+rVV10 is usually too narrow, unless the bands are inverted, so it needn't be nearer the real one than the gap without."], "values": {"sites": {"Na": {"Vzz_1e21_V_per_m2": -0.33, "asymmetry": 0.62, "isotope": "23Na", "quadrupole_coupling_size_MHz": 0.835, "highest_NQR_line_MHz": 0.443}, "Sr": {"Vzz_1e21_V_per_m2": 4.26, "asymmetry": 0.11, "isotope": "87Sr", "quadrupole_coupling_size_MHz": 31.4, "highest_NQR_line_MHz": 5.23}, "Bi1": {"Vzz_1e21_V_per_m2": -18.3, "asymmetry": 0.0, "Vzz_axis": "along c", "isotope": "209Bi", "quadrupole_coupling_size_MHz": 186, "highest_NQR_line_MHz": 31.0}, "Bi2": {"Vzz_1e21_V_per_m2": -2.73, "asymmetry": 0.0, "Vzz_axis": "along c", "isotope": "209Bi", "quadrupole_coupling_size_MHz": 27.8, "highest_NQR_line_MHz": 4.64}}}, "structure": {"cell": {"a": 8.338, "c": 4.93}, "sites": [["Na", "3f", 0.2409, 0, 0], ["Sr", "3g", 0.5816, 0, 0.5], ["Bi", "1b", 0, 0, 0.5], ["Bi", "2c", "1/3", "2/3", 0]], "relaxed_in": "r²SCAN+rVV10", "starting_structure": "a calculated one, made by putting other elements into a structure from the Materials Project or the Crystallography Open Database and relaxing it with the learned potential PET-OMat"}, "ground_state": {"method": "r²SCAN+rVV10", "program": "dft", "energy_above_hull_meV_per_atom": 0, "magnetic_order": "none"}, "notes_on_the_results": {"notes": ["By Löwdin's projections, Bi1's p orbital along the axis of Vzz holds 1.54 electrons, and the two across it 1.43 each on average; Bi2's p orbital along the axis of Vzz holds 1.40 electrons, and the two across it 1.41 each on average. These counts move charge from anions to cations, so they compare only between sites with like neighbours, and to about 0.03 electron. In our tests an imbalance of under 0.2 electron followed the gradient poorly."]}, "run_times": {"this_property": ["r²SCAN+rVV10 single point with electric field gradients (9 atoms, 200 k-points, 800 eV cutoff): 37 s on 4 vCPUs (AMD EPYC).", "r²SCAN+rVV10 single point (9 atoms, 200 k-points): 23 s on 4 vCPUs (AMD EPYC).", "Together these used 4.0 vCPU-minutes."]}}